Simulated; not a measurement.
{"material": "amorphous Sc₁O₁.₀₉N₀.₂₇ on GaAs", "family": "amorphous insulators on silicon, germanium and other cubic channels", "design": {"channel": "GaAs", "host": "Sc", "guest": null, "share": 0.1, "nitrogen": 0.2}, "what": "one periodic stack of amorphous Sc₁O₁.₀₉N₀.₂₇ and GaAs(001), with two interfaces", "formula": "Ga48Sc58As40N18O72", "method": "A stack is periodic, with two abrupt interfaces on GaAs(001), and has no native oxide, interlayer, hydrogen or fixed charge. Both of the channel's faces end in Ga. The insulator has just enough extra anions to take the electrons of the faces' cut bonds. The insulator was melted and quenched between the faces by the learned potential PET-MAD, with every mass set to 25 u, under restraints that keep the channel whole, its back bonds free of anions, the anions apart and the film unpolarised. Then r²SCAN relaxed it for up to about eight steps at one k-point, with the channel's inner planes held, and lined up the two sides by the potentials at their atoms. The insulator's edges are medians over 6 cells of the glass alone, which PET-MAD quenched and r²SCAN relaxed. They are from PBE0 with 1/ε∞ of exact exchange, in one snapshot of PET-MAD's zero-point and 300 K vibrations. The channel's edges are HSE06's at r²SCAN's lattice, with the valence edge raised as spin–orbit coupling raises r²SCAN's. The code is our DFT code, but for the channel's lattice and spin–orbit shift and the glass's ε∞, which are VASP's.", "check_against_measurements": {"summary": "This method failed its check, against internal photoemission from one group on 12 channels and photoemission from seven groups on silicon. Between channels, a change in the insulator's conduction edge over the channel's valence edge was 0.68 eV off (root mean square), where 0.5 was allowed and predicting no change gives 0.70. A change of insulator was 0.69 eV off for electrons, against 0.64, and 0.87 for holes, against 0.92. Without silica, both were about twice as far off as predicting no change. Against internal photoemission, the conduction edges of insulators other than silica lay 0.5 eV too low on silicon, on average, and 0.5 eV too high on germanium. Barriers for holes were 0.7 eV too high on average, and Al₂O₃'s and HfO₂'s on silicon 0.9 to 2.3 eV too high. Nine of the alloy channels weren't compared, SiGe among them. The channel's gap, which the barrier for electrons subtracts, is unchecked, as are the density, the permittivity and the bonds.", "properties": {}}, "caveats": ["The potential feels no long-range field, and it sets where the ions near the interface end up, and so the interface's dipole. Melting eight pairs again in r²SCAN moved their mean barriers by up to 0.7 eV, and the standard errors leave that out.", "A stack has a gap if r²SCAN gives it over 0.3 eV at its one k-point. The others are averaged in, and the mean is unsound if they are the majority.", "By our own rule, a cell is partly crystallised if its cations' strongest Bragg peak is over half a perfect crystal's. Glassy ones have 0.15 to 0.4 of it, and some lie between.", "The hybrid's gaps of these glasses can miss those of real films by about 2 eV either way. Silica's is 9.9 eV against a measured 8.9 (Afanas'ev and Stesmans, 2000)."], "this_stack": {"electron_barrier_ev": 1.452, "hole_barrier_ev": 1.574, "r2scan_gap_at_one_k_point_ev": 1.384}, "mean_of_all_stacks": {"electron_barrier_ev": 1.56, "hole_barrier_ev": 1.468, "percent_with_a_gap": 100.0}, "partly_crystallised": false, "strongest_bragg_peak_of_the_cations": 0.303, "mean_atom_of_the_channel_faces": {"bonds_to_insulator_anions": 1.812, "bonds_to_insulator_cations": 0.062, "bonds_along_the_face": 0.0, "share_with_under_four_bonds": 0.188}, "largest_force_left_ev_angstrom": 1.139, "quench_ps": 13.8, "structure_from_learned_potential": {"lattice_angstrom": [[11.336, 0.0, 0.0], [0.0, 11.336, 0.0], [0.0, 0.0, 31.47]], "sites_fractional": [["Ga", 0.0181, 0.0181, 0.4474], ["Ga", 0.2399, 0.2264, 0.4531], ["Ga", 0.9886, 0.4934, 0.4483], ["Ga", 0.1943, 0.7037, 0.453], ["Ga", 0.527, 0.0552, 0.4649], ["Ga", 0.7873, 0.3064, 0.4461], ["Ga", 0.4278, 0.4368, 0.449], ["Ga", 0.8065, 0.8172, 0.4569], ["As", 0.1237, 0.3686, 0.4064], ["As", 0.3849, 0.1249, 0.4082], ["As", 0.1233, 0.8671, 0.4062], ["As", 0.3636, 0.6173, 0.4115], ["As", 0.6163, 0.3851, 0.4085], ["As", 0.8775, 0.1405, 0.4056], ["As", 0.6299, 0.8921, 0.4175], ["As", 0.8748, 0.6413, 0.4076], ["Ga", 0.0032, 0.2546, 0.3588], ["Ga", 0.2569, 0.9963, 0.363], ["Ga", 1.0, 0.7499, 0.359], ["Ga", 0.2454, 0.4965, 0.3611], ["Ga", 0.5017, 0.2493, 0.3609], ["Ga", 0.7474, 0.0047, 0.3634], ["Ga", 0.5033, 0.7534, 0.3658], ["Ga", 0.7502, 0.5105, 0.3622], ["As", 0.125, 0.125, 0.3152], ["As", 0.375, 0.375, 0.3152], ["As", 0.125, 0.625, 0.3152], ["As", 0.375, 0.875, 0.3152], ["As", 0.625, 0.125, 0.3152], ["As", 0.875, 0.375, 0.3152], ["As", 0.625, 0.625, 0.3152], ["As", 0.875, 0.875, 0.3152], ["Ga", 0.0, 0.0, 0.2702], ["Ga", 0.25, 0.25, 0.2702], ["Ga", 0.0, 0.5, 0.2702], ["Ga", 0.25, 0.75, 0.2702], ["Ga", 0.5, 0.0, 0.2702], ["Ga", 0.75, 0.25, 0.2702], ["Ga", 0.5, 0.5, 0.2702], ["Ga", 0.75, 0.75, 0.2702], ["As", 0.125, 0.375, 0.2251], ["As", 0.375, 0.125, 0.2251], ["As", 0.125, 0.875, 0.2251], ["As", 0.375, 0.625, 0.2251], ["As", 0.625, 0.375, 0.2251], ["As", 0.875, 0.125, 0.2251], ["As", 0.625, 0.875, 0.2251], ["As", 0.875, 0.625, 0.2251], ["Ga", 0.0, 0.25, 0.1801], ["Ga", 0.25, 0.0, 0.1801], ["Ga", 0.0, 0.75, 0.1801], ["Ga", 0.25, 0.5, 0.1801], ["Ga", 0.5, 0.25, 0.1801], ["Ga", 0.75, 0.0, 0.1801], ["Ga", 0.5, 0.75, 0.1801], ["Ga", 0.75, 0.5, 0.1801], ["As", 0.125, 0.125, 0.1351], ["As", 0.375, 0.375, 0.1351], ["As", 0.125, 0.625, 0.1351], ["As", 0.375, 0.875, 0.1351], ["As", 0.625, 0.125, 0.1351], ["As", 0.875, 0.375, 0.1351], ["As", 0.625, 0.625, 0.1351], ["As", 0.875, 0.875, 0.1351], ["Ga", 0.0012, 0.0017, 0.0911], ["Ga", 0.2513, 0.2489, 0.0897], ["Ga", 0.006, 0.4958, 0.0883], ["Ga", 0.2484, 0.7507, 0.0872], ["Ga", 0.4967, 0.0008, 0.088], ["Ga", 0.7536, 0.248, 0.0905], ["Ga", 0.4986, 0.5012, 0.0881], ["Ga", 0.7491, 0.7521, 0.0901], ["As", 0.1413, 0.3767, 0.0416], ["As", 0.3698, 0.1272, 0.0412], ["As", 0.1137, 0.8756, 0.0434], ["As", 0.3806, 0.6307, 0.0382], ["As", 0.6282, 0.368, 0.0442], ["As", 0.8883, 0.1345, 0.0466], ["As", 0.6289, 0.8791, 0.0432], ["As", 0.8738, 0.6229, 0.0434], ["Ga", 0.013, 0.2556, 0.9944], ["Ga", 0.2204, 0.015, 0.998], ["Ga", 0.9587, 0.7801, 0.9978], ["Ga", 0.3031, 0.4666, 0.9936], ["Ga", 0.4962, 0.2583, 0.9962], ["Ga", 0.7815, 0.9932, 0.0026], ["Ga", 0.5413, 0.7264, 0.9947], ["Ga", 0.7158, 0.5281, 0.0036], ["O", 0.6435, 0.2066, 0.8523], ["Sc", 0.1605, 0.8246, 0.6054], ["Sc", 0.7589, 0.553, 0.5131], ["Sc", 0.4336, 0.8134, 0.6326], ["Sc", 0.9853, 0.3063, 0.768], ["O", 0.1091, 0.6631, 0.5854], ["O", 0.2958, 0.3386, 0.6214], ["Sc", 0.1304, 0.2886, 0.6123], ["O", 0.6457, 0.9874, 0.8956], ["Sc", 0.9994, 0.3249, 0.8845], ["O", 0.8704, 0.2163, 0.7293], ["O", 0.1323, 0.2057, 0.6709], ["Sc", 0.187, 0.5765, 0.5381], ["Sc", 0.3649, 0.0704, 0.5684], ["O", 0.4063, 0.4335, 0.788], ["N", 0.8527, 0.8768, 0.9665], ["Sc", 0.2274, 0.0315, 0.6747], ["O", 0.9624, 0.3846, 0.8227], ["Sc", 0.0823, 0.0859, 0.534], ["O", 0.9597, 0.4514, 0.7267], ["Sc", 0.367, 0.491, 0.6437], ["O", 0.1748, 0.3166, 0.8725], ["Sc", 0.0322, 0.7482, 0.8957], ["N", 0.7469, 0.3762, 0.6793], ["Sc", 0.3103, 0.2942, 0.9152], ["O", 0.5253, 0.8275, 0.9467], ["N", 0.4913, 0.0105, 0.8073], ["N", 0.6286, 0.6081, 0.9633], ["N", 0.3535, 0.3312, 0.4841], ["O", 0.3812, 0.617, 0.9166], ["Sc", 0.5067, 0.4446, 0.7363], ["Sc", 0.7267, 0.1284, 0.6138], ["Sc", 0.9617, 0.0407, 0.9373], ["O", 0.2047, 0.4685, 0.9445], ["O", 0.2068, 0.5336, 0.8214], ["O", 0.7232, 0.2802, 0.5783], ["N", 0.8978, 0.9459, 0.4844], ["O", 0.5887, 0.7464, 0.6128], ["Sc", 0.5128, 0.5054, 0.9193], ["N", 0.1805, 0.9913, 0.8239], ["Sc", 0.8061, 0.0897, 0.5158], ["O", 0.0092, 0.7592, 0.8284], ["O", 0.2476, 0.7346, 0.5073], ["N", 0.8649, 0.4153, 0.4827], ["Sc", 0.3179, 0.7911, 0.7237], ["O", 0.4948, 0.6493, 0.8267], ["O", 0.6547, 0.7925, 0.7918], ["Sc", 0.4576, 0.2271, 0.6382], ["Sc", 0.0564, 0.8252, 0.7089], ["O", 0.3371, 0.1916, 0.8058], ["Sc", 0.4682, 0.0057, 0.9325], ["O", 0.1656, 0.3051, 0.7617], ["O", 0.738, 0.7393, 0.8708], ["Sc", 0.1862, 0.0978, 0.7709], ["Sc", 0.0028, 0.0285, 0.8424], ["Sc", 0.9156, 0.3005, 0.6704], ["O", 0.4281, 0.3512, 0.6899], ["O", 0.6481, 0.5416, 0.7531], ["N", 0.6043, 0.1402, 0.6658], ["O", 0.186, 0.9483, 0.733], ["O", 0.5091, 0.7138, 0.527], ["Sc", 0.2242, 0.5533, 0.8861], ["O", 0.795, 0.7274, 0.5073], ["O", 0.2058, 0.7387, 0.8792], ["Sc", 0.0996, 0.5635, 0.7127], ["O", 0.0118, 0.1271, 0.7848], ["O", 0.6255, 0.4703, 0.8654], ["Sc", 0.6751, 0.6146, 0.8295], ["N", 0.7961, 0.9982, 0.5695], ["N", 0.1394, 0.1062, 0.4749], ["Sc", 0.5031, 0.5989, 0.5727], ["O", 0.3605, 0.0748, 0.6338], ["Sc", 0.9467, 0.3696, 0.5501], ["Sc", 0.6899, 0.2339, 0.7167], ["Sc", 0.6314, 0.9802, 0.6954], ["O", 0.3205, 0.1354, 0.722], ["Sc", 0.846, 0.7976, 0.7996], ["Sc", 0.2608, 0.354, 0.8164], ["Sc", 0.5428, 0.3459, 0.8329], ["O", 0.8379, 0.9807, 0.8169], ["O", 0.89, 0.7794, 0.6053], ["N", 0.0316, 0.5525, 0.8878], ["Sc", 0.0324, 0.5145, 0.9516], ["O", 0.5714, 0.2887, 0.7647], ["O", 0.4992, 0.8487, 0.7001], ["Sc", 0.9186, 0.969, 0.6236], ["O", 0.2716, 0.8428, 0.6639], ["Sc", 0.9584, 0.5932, 0.6157], ["Sc", 0.7149, 0.4382, 0.6181], ["Sc", 0.2521, 0.3044, 0.7033], ["Sc", 0.7931, 0.5375, 0.7095], ["O", 0.3453, 0.51, 0.5577], ["Sc", 0.391, 0.8269, 0.5214], ["O", 0.0108, 0.924, 0.895], ["O", 0.644, 0.16, 0.4916], ["N", 0.4627, 0.2227, 0.5709], ["O", 0.886, 0.1436, 0.6392], ["N", 0.9611, 0.3481, 0.949], ["Sc", 0.5907, 0.7146, 0.7378], ["O", 0.129, 0.397, 0.5485], ["Sc", 0.4945, 0.832, 0.825], ["O", 0.8037, 0.1048, 0.9563], ["O", 0.4389, 0.9991, 0.5108], ["O", 0.4267, 0.6249, 0.7314], ["N", 0.9828, 0.3943, 0.6196], ["Sc", 0.8666, 0.0449, 0.7542], ["O", 0.7317, 0.7153, 0.7047], ["O", 0.8398, 0.6174, 0.8009], ["Sc", 0.4647, 0.137, 0.7621], ["O", 0.349, 0.7964, 0.79], ["O", 0.1004, 0.1115, 0.9723], ["Sc", 0.3546, 0.608, 0.7915], ["N", 0.6835, 0.0658, 0.7506], ["O", 0.9236, 0.8747, 0.7467], ["O", 0.3665, 0.1315, 0.9029], ["N", 0.4201, 0.3761, 0.9635], ["O", 0.56, 0.1491, 0.9566], ["O", 0.9428, 0.1937, 0.5361], ["O", 0.0962, 0.5866, 0.4792], ["O", 0.8517, 0.5225, 0.5642], ["O", 0.6125, 0.4761, 0.5356], ["Sc", 0.6898, 0.1505, 0.9137], ["O", 0.7953, 0.5827, 0.6442], ["Sc", 0.7025, 0.8238, 0.9223], ["Sc", 0.7412, 0.7573, 0.6415], ["O", 0.2105, 0.1668, 0.5665], ["O", 0.3116, 0.9329, 0.9585], ["Sc", 0.9982, 0.5623, 0.8239], ["O", 0.0187, 0.6714, 0.674], ["O", 0.3999, 0.3858, 0.8722], ["O", 0.0453, 0.6974, 0.9578], ["O", 0.3755, 0.6557, 0.6229], ["Sc", 0.339, 0.7886, 0.9203], ["Sc", 0.663, 0.0487, 0.8197], ["Sc", 0.1737, 0.8159, 0.8083], ["N", 0.1628, 0.707, 0.7471], ["O", 0.7681, 0.935, 0.6598], ["O", 0.2301, 0.4768, 0.6881], ["O", 0.9512, 0.151, 0.884], ["Sc", 0.3138, 0.3367, 0.5491], ["O", 0.4092, 0.8969, 0.8782], ["O", 0.0505, 0.9303, 0.5687], ["Sc", 0.343, 0.0481, 0.8468], ["Sc", 0.8847, 0.8483, 0.5448], ["Sc", 0.591, 0.2931, 0.5356], ["O", 0.072, 0.9346, 0.6545], ["O", 0.3292, 0.8818, 0.5799], ["O", 0.5401, 0.4689, 0.6221]]}, "structure_after_r2scan": {"lattice_angstrom": [[11.336, 0.0, 0.0], [0.0, 11.336, 0.0], [0.0, 0.0, 31.47]], "sites_fractional": [["Ga", 0.0227, 0.0136, 0.4488], ["Ga", 0.244, 0.2163, 0.4504], ["Ga", 0.992, 0.4915, 0.4464], ["Ga", 0.1999, 0.7067, 0.449], ["Ga", 0.5348, 0.0533, 0.4614], ["Ga", 0.7921, 0.3015, 0.4457], ["Ga", 0.4304, 0.4328, 0.4483], ["Ga", 0.8106, 0.8104, 0.4565], ["As", 0.1263, 0.3647, 0.4062], ["As", 0.3881, 0.1178, 0.4053], ["As", 0.1239, 0.8679, 0.4045], ["As", 0.3664, 0.6134, 0.4098], ["As", 0.62, 0.3817, 0.4082], ["As", 0.8826, 0.1369, 0.4059], ["As", 0.6343, 0.8886, 0.4169], ["As", 0.875, 0.6387, 0.4065], ["Ga", 0.0034, 0.2539, 0.3586], ["Ga", 0.2557, 0.9955, 0.3615], ["Ga", 0.9996, 0.7494, 0.3585], ["Ga", 0.2451, 0.4946, 0.3606], ["Ga", 0.5025, 0.2494, 0.3604], ["Ga", 0.7498, 0.0045, 0.3635], ["Ga", 0.5038, 0.7525, 0.3655], ["Ga", 0.7492, 0.5083, 0.3619], ["As", 0.125, 0.125, 0.3152], ["As", 0.375, 0.375, 0.3152], ["As", 0.125, 0.625, 0.3152], ["As", 0.375, 0.875, 0.3152], ["As", 0.625, 0.125, 0.3152], ["As", 0.875, 0.375, 0.3152], ["As", 0.625, 0.625, 0.3152], ["As", 0.875, 0.875, 0.3152], ["Ga", 0.0, 0.0, 0.2702], ["Ga", 0.25, 0.25, 0.2702], ["Ga", 0.0, 0.5, 0.2702], ["Ga", 0.25, 0.75, 0.2702], ["Ga", 0.5, 0.0, 0.2702], ["Ga", 0.75, 0.25, 0.2702], ["Ga", 0.5, 0.5, 0.2702], ["Ga", 0.75, 0.75, 0.2702], ["As", 0.125, 0.375, 0.2251], ["As", 0.375, 0.125, 0.2251], ["As", 0.125, 0.875, 0.2251], ["As", 0.375, 0.625, 0.2251], ["As", 0.625, 0.375, 0.2251], ["As", 0.875, 0.125, 0.2251], ["As", 0.625, 0.875, 0.2251], ["As", 0.875, 0.625, 0.2251], ["Ga", 0.0, 0.25, 0.1801], ["Ga", 0.25, 0.0, 0.1801], ["Ga", 0.0, 0.75, 0.1801], ["Ga", 0.25, 0.5, 0.1801], ["Ga", 0.5, 0.25, 0.1801], ["Ga", 0.75, 0.0, 0.1801], ["Ga", 0.5, 0.75, 0.1801], ["Ga", 0.75, 0.5, 0.1801], ["As", 0.125, 0.125, 0.1351], ["As", 0.375, 0.375, 0.1351], ["As", 0.125, 0.625, 0.1351], ["As", 0.375, 0.875, 0.1351], ["As", 0.625, 0.125, 0.1351], ["As", 0.875, 0.375, 0.1351], ["As", 0.625, 0.625, 0.1351], ["As", 0.875, 0.875, 0.1351], ["Ga", 0.0003, 0.0005, 0.09], ["Ga", 0.2515, 0.2477, 0.0889], ["Ga", 0.008, 0.4937, 0.0881], ["Ga", 0.2457, 0.7505, 0.0878], ["Ga", 0.4947, 0.0018, 0.0879], ["Ga", 0.7535, 0.2472, 0.0902], ["Ga", 0.4994, 0.4983, 0.0894], ["Ga", 0.7476, 0.7545, 0.0905], ["As", 0.1405, 0.3726, 0.0401], ["As", 0.3639, 0.1214, 0.0389], ["As", 0.1049, 0.8644, 0.0427], ["As", 0.375, 0.6213, 0.0422], ["As", 0.6233, 0.3639, 0.0434], ["As", 0.8857, 0.1343, 0.0452], ["As", 0.6272, 0.8822, 0.0436], ["As", 0.8725, 0.6223, 0.0449], ["Ga", 0.0173, 0.243, 0.9929], ["Ga", 0.2087, 0.0008, 0.9969], ["Ga", 0.9411, 0.7771, 0.9953], ["Ga", 0.2969, 0.471, 0.9917], ["Ga", 0.4843, 0.2633, 0.9947], ["Ga", 0.7779, 0.9982, 0.9997], ["Ga", 0.5289, 0.7213, 0.0029], ["Ga", 0.7125, 0.5294, 0.0074], ["O", 0.6692, 0.1619, 0.849], ["Sc", 0.167, 0.8278, 0.5993], ["Sc", 0.7698, 0.5465, 0.5119], ["Sc", 0.4429, 0.7906, 0.6188], ["Sc", 0.9959, 0.2814, 0.7672], ["O", 0.1111, 0.6675, 0.5799], ["O", 0.3285, 0.3671, 0.6122], ["Sc", 0.1647, 0.3115, 0.6174], ["O", 0.6206, 0.9608, 0.91], ["Sc", 0.0241, 0.3121, 0.8852], ["O", 0.8778, 0.1997, 0.7252], ["O", 0.1672, 0.2035, 0.67], ["Sc", 0.1885, 0.5799, 0.5319], ["Sc", 0.3719, 0.0758, 0.5641], ["O", 0.3884, 0.4111, 0.7755], ["N", 0.8358, 0.8747, 0.966], ["Sc", 0.2527, 0.0302, 0.6703], ["O", 0.9778, 0.3572, 0.8223], ["Sc", 0.089, 0.092, 0.5359], ["O", 0.9729, 0.4402, 0.7293], ["Sc", 0.3947, 0.4947, 0.6529], ["O", 0.2084, 0.3357, 0.8798], ["Sc", 0.025, 0.7327, 0.8888], ["N", 0.7623, 0.3604, 0.6757], ["Sc", 0.3545, 0.2664, 0.9104], ["O", 0.495, 0.8061, 0.9534], ["N", 0.4992, 0.9767, 0.8086], ["N", 0.6287, 0.6155, 0.9675], ["N", 0.3623, 0.3139, 0.4789], ["O", 0.3951, 0.6006, 0.9005], ["Sc", 0.5237, 0.4263, 0.7368], ["Sc", 0.744, 0.1344, 0.6096], ["Sc", 0.9566, 0.0296, 0.9317], ["O", 0.2032, 0.5393, 0.95], ["O", 0.2122, 0.5178, 0.8179], ["O", 0.7317, 0.2842, 0.5747], ["N", 0.9009, 0.9373, 0.4839], ["O", 0.6097, 0.7692, 0.6324], ["Sc", 0.5337, 0.5165, 0.9184], ["N", 0.181, 0.9624, 0.8202], ["Sc", 0.8138, 0.0823, 0.5133], ["O", 0.0135, 0.7316, 0.8206], ["O", 0.2583, 0.7377, 0.5025], ["N", 0.8725, 0.4118, 0.4816], ["Sc", 0.3443, 0.801, 0.7222], ["O", 0.5195, 0.6227, 0.8018], ["O", 0.6752, 0.7908, 0.7958], ["Sc", 0.4763, 0.2331, 0.6317], ["Sc", 0.0906, 0.8103, 0.7029], ["O", 0.3368, 0.1574, 0.8043], ["Sc", 0.4477, 0.984, 0.9353], ["O", 0.1744, 0.2793, 0.7635], ["O", 0.6432, 0.7112, 0.8769], ["Sc", 0.1969, 0.0748, 0.7688], ["Sc", 0.0061, 0.007, 0.8366], ["Sc", 0.9301, 0.2901, 0.6683], ["O", 0.4506, 0.338, 0.6877], ["O", 0.6693, 0.5134, 0.7494], ["N", 0.62, 0.1307, 0.6592], ["O", 0.2146, 0.9331, 0.7276], ["O", 0.5104, 0.7297, 0.5474], ["Sc", 0.2233, 0.5343, 0.8838], ["O", 0.7972, 0.7219, 0.5071], ["O", 0.1987, 0.7237, 0.8772], ["Sc", 0.1123, 0.5456, 0.7084], ["O", 0.0201, 0.1016, 0.7775], ["O", 0.6384, 0.4522, 0.8667], ["Sc", 0.6786, 0.5954, 0.8303], ["N", 0.8017, 0.9956, 0.5692], ["N", 0.1453, 0.1008, 0.476], ["Sc", 0.4933, 0.5644, 0.565], ["O", 0.3761, 0.0831, 0.6288], ["Sc", 0.957, 0.3643, 0.5506], ["Sc", 0.697, 0.2183, 0.7127], ["Sc", 0.6343, 0.9652, 0.6885], ["O", 0.3437, 0.118, 0.7208], ["Sc", 0.8573, 0.7692, 0.7813], ["Sc", 0.2819, 0.3311, 0.8167], ["Sc", 0.5895, 0.3089, 0.8321], ["O", 0.8543, 0.9497, 0.8044], ["O", 0.8971, 0.7789, 0.6068], ["N", 0.0323, 0.532, 0.8847], ["Sc", 0.0278, 0.5157, 0.9503], ["O", 0.5825, 0.2682, 0.7659], ["O", 0.5177, 0.8419, 0.7157], ["Sc", 0.9316, 0.965, 0.6239], ["O", 0.3055, 0.8372, 0.6593], ["Sc", 0.9705, 0.5908, 0.6139], ["Sc", 0.7298, 0.4377, 0.6171], ["Sc", 0.2798, 0.2903, 0.7112], ["Sc", 0.8092, 0.5172, 0.7107], ["O", 0.3506, 0.5103, 0.5354], ["Sc", 0.3997, 0.8283, 0.5189], ["O", 0.9841, 0.9036, 0.889], ["O", 0.6565, 0.1565, 0.4874], ["N", 0.4718, 0.2247, 0.5647], ["O", 0.9055, 0.1405, 0.6351], ["N", 0.9812, 0.3402, 0.9476], ["Sc", 0.6006, 0.6946, 0.743], ["O", 0.1333, 0.4037, 0.5449], ["Sc", 0.504, 0.7962, 0.8303], ["O", 0.8011, 0.1061, 0.951], ["O", 0.4504, 0.9976, 0.5077], ["O", 0.4452, 0.5938, 0.7181], ["N", 0.0018, 0.397, 0.6208], ["Sc", 0.8782, 0.0217, 0.7427], ["O", 0.7676, 0.7055, 0.7192], ["O", 0.8407, 0.5969, 0.8045], ["Sc", 0.4787, 0.1078, 0.7646], ["O", 0.3564, 0.7685, 0.7921], ["O", 0.088, 0.0938, 0.9718], ["Sc", 0.343, 0.5882, 0.777], ["N", 0.6851, 0.0465, 0.7451], ["O", 0.9575, 0.8596, 0.7372], ["O", 0.3471, 0.0958, 0.9007], ["N", 0.4147, 0.385, 0.9601], ["O", 0.5275, 0.1613, 0.949], ["O", 0.9451, 0.1916, 0.5338], ["O", 0.0986, 0.5922, 0.4745], ["O", 0.8543, 0.5148, 0.5654], ["O", 0.6137, 0.4726, 0.5252], ["Sc", 0.6696, 0.1248, 0.9124], ["O", 0.8095, 0.5779, 0.6478], ["Sc", 0.671, 0.7969, 0.9306], ["Sc", 0.7702, 0.7526, 0.6528], ["O", 0.2179, 0.1784, 0.5668], ["O", 0.2887, 0.9103, 0.9573], ["Sc", 0.0042, 0.5362, 0.8211], ["O", 0.0397, 0.6603, 0.67], ["O", 0.4343, 0.325, 0.8599], ["O", 0.9991, 0.6922, 0.9503], ["O", 0.3822, 0.6321, 0.6147], ["Sc", 0.329, 0.7617, 0.9214], ["Sc", 0.6785, 0.9934, 0.8085], ["Sc", 0.1827, 0.7852, 0.809], ["N", 0.1935, 0.6829, 0.7413], ["O", 0.8015, 0.9315, 0.6694], ["O", 0.2365, 0.4475, 0.6847], ["O", 0.9858, 0.1367, 0.8797], ["Sc", 0.3143, 0.3366, 0.5422], ["O", 0.4044, 0.8679, 0.8801], ["O", 0.0527, 0.9315, 0.5665], ["Sc", 0.3445, 0.0121, 0.8451], ["Sc", 0.8854, 0.8436, 0.5455], ["Sc", 0.6014, 0.2902, 0.53], ["O", 0.0952, 0.9289, 0.6504], ["O", 0.3271, 0.8872, 0.5741], ["O", 0.5563, 0.4659, 0.6183]]}, "definitions": "The barrier for holes is the channel's valence edge less the insulator's, and that for electrons is the insulator's conduction edge less the channel's. By our own rule, the glass's valence edge passes over one filled level for every 20 anions, which in oxides usually puts it 0.2 to 0.7 eV under the highest, and with nitrogen can put it further. Its conduction edge passes over up to as many empty levels that are spread over fewer than ten atoms.", "run_times": ["r²SCAN and HSE06 on the channel's crystal in our DFT code (8 atoms): 46 s on 16 vCPUs (Intel Xeon).", "melt, quench and vibrations of the glass with PET-MAD, 6 runs (111 atoms): 2,150 to 3,052 s each on 4 vCPUs (AMD EPYC).", "r²SCAN relaxation of the glass in our DFT code, 6 runs (111 atoms): 110 to 564 s each on 16 vCPUs (AMD EPYC).", "levels of the glass in our DFT code, once with HSE06 and twice with dielectric-dependent PBE0, 6 runs (111 atoms): 247 to 531 s each on 16 vCPUs (AMD EPYC).", "melt and quench of the insulator on the channel with PET-MAD, 10 runs (236 atoms): 673 to 1,455 s each on 16 vCPUs (AMD EPYC, Intel Xeon).", "r²SCAN relaxation of the stack in our DFT code, 10 runs (236 atoms): 193 to 364 s each on 16 vCPUs (AMD EPYC)."]}